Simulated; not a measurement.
{"material": "amorphous Ta₅₄Al₂₉Bi₉Ti₈ oxide", "family": "optical oxide films and glasses", "design": {"base": "Ta", "second": "Al", "second_percent": 29, "third": "Ti", "third_percent": 8, "fourth": "Bi", "fourth_percent": 9}, "nominal_atomic_percent": {"Al": 9.42, "Bi": 2.92, "O": 67.53, "Ta": 17.53, "Ti": 2.6}, "method": "The learned potential PET-MAD-S 1.6 cooled 6 melts of about 101 atoms (starting temperature 4100 to 4400 K) at 89 to 98 K/ps, with its pressure corrected to DFT's, to 45% of their starting temperature, and then to 300 K in a few ps. r²SCAN+rVV10 then relaxed each glass's atoms and volume at 0 K. Springs kept the hot anions from pairing. So fast a quench leaves more disorder than a real glass has, and the composition may really crystallise or unmix. VASP then calculated the cells in r²SCAN+rVV10 at one k-point, without spin. A cell counts as relaxed if no force is over 0.15 eV/Å. A learned potential proposes how the ions follow a strain or a field, and directions in which it slides are pinned. That can leave one cell's modulus a fifth too high. The moduli are Voigt's averages, an upper bound. Neighbours are counted within 1.32 times the cation's usual distance to its three nearest anions, and their means are over the cations. The mean bond length averages each kind of bond's median. The formation energy is from the elements' crystals and molecules, whose runs had their own cutoff and k-meshes, with no correction. The electrons' responses are plain r²SCAN's. The spectrum is of independent electrons on a finer mesh, with the empty bands raised by HSE06's shift. Tauc's line is fitted where α is 30,000 to 200,000 per cm, and no gap is given where it ends well below the cells' lowest transitions. The index is at 633 nm, from ε∞ in a finite field, with that spectrum's dispersion.", "check_against_measurements": {"summary": "Against measurements on dense films and bulk glasses of oxides and oxynitrides, this method's mean error, and its root-mean-square error in a change, were: density 1% low and 5% (45 cases); Young's modulus 18% low and 21% (29 cases); index 1% high and 3% (34 cases); dielectric constant κ 3% low and 37% (76 cases); Tauc gap 13% low and 23% (31 cases, and 1 with no value). Over amorphous materials of all sorts, they were 1% high and 2% for 50 bond lengths, and 1% high and 13% for 53 coordination numbers. No formation energy or thermal conductivity was compared.", "properties": {"density": {"bar": "met", "least_change_taken_as_resolved": "12%"}, "Young's modulus": {"bar": "missed, with an error in a change of 21% (23% among films), against a bar of 11% and 64% for predicting no change", "least_change_taken_as_resolved": "26%"}, "refractive index": {"bar": "missed, with an error in a change of 4.1% among films, against a bar of 3.5% and 19% for predicting no change", "least_change_taken_as_resolved": "7%"}, "dielectric constant κ": {"bar": "missed, with an error in a change of 37% (45% among films), against a bar of 15% and 90% for predicting no change", "least_change_taken_as_resolved": "57%"}, "Tauc gap": {"bar": "missed, with an error in a change of 23%, against a bar of 9% and 39% for predicting no change", "least_change_taken_as_resolved": "26%"}, "mean bond length": {"bar": "missed, with an error in a change of 2.7% among films, against a bar of 2% and 22% for predicting no change", "least_change_taken_as_resolved": "4%"}, "mean coordination number": {"bar": "missed, with an error in a change of 13% (15% among films), against a bar of 10% and 69% for predicting no change", "least_change_taken_as_resolved": "17%"}}}, "density_g_per_cm3": {"mean": 6.557, "standard_error": 0.102, "cells": 6}, "youngs_modulus_gpa": {"mean": 94.857, "standard_error": 8.49, "cells": 5}, "refractive_index": {"mean": 2.011, "standard_error": 0.022, "cells": 4}, "static_dielectric_constant": {"mean": 15.58, "standard_error": 1.38, "cells": 4}, "tauc_gap_ev": {"mean": 4.539, "standard_error": 0.05, "cells": 4}, "mean_coordination": {"mean": 5.291, "standard_error": 0.08, "cells": 6}, "mean_bond_length_angstrom": {"mean": 1.958, "standard_error": 0.01, "cells": 6}, "formation_energy_ev_per_atom": {"mean": -2.97, "standard_error": 0.012, "cells": 6}, "reuss_lower_bound_on_youngs_modulus_gpa": 86.696, "neighbours": {"Al": {"O": {"number": 4.509, "median_distance_angstrom": 1.802}}, "Bi": {"O": {"number": 5.824, "median_distance_angstrom": 2.352}}, "O": {"Al": {"number": 0.63, "median_distance_angstrom": 1.802}, "Bi": {"number": 0.243, "median_distance_angstrom": 2.352}, "Ta": {"number": 1.466, "median_distance_angstrom": 1.966}, "Ti": {"number": 0.203, "median_distance_angstrom": 1.915}}, "Ta": {"O": {"number": 5.642, "median_distance_angstrom": 1.966}}, "Ti": {"O": {"number": 5.188, "median_distance_angstrom": 1.915}}}, "spectrum": {"note": "Near and below the gap it includes the defect states that so fast a quench leaves.", "photon_energy_ev": [3.5, 4.0, 4.5, 5.0, 5.5, 6.0, 6.5, 7.0, 7.5], "epsilon_2": [0.0, 0.0, 0.027, 0.369, 1.385, 2.741, 4.004, 4.763, 5.013]}, "notes_on_the_results": {"remarks": ["Cell 1 gave no elastic constants. They came out unstable, which this method's noise can cause.", "HSE06's highest filled and lowest empty levels at Γ, which may be a defect's, lie 4.33, 4.66, 4.09, 4.73 eV apart in the cells. It puts the six levels on each side of the gap 1.13 eV further apart, on average, than r²SCAN does.", "Tauc's line is fitted to the cells' mean r²SCAN spectrum of independent electrons, raised by that much, where α is 30,000 to 200,000 cm⁻¹. α first reaches 10,000 cm⁻¹ at 4.75 eV and 100,000 cm⁻¹ at 5.35 eV.", "The cells' own indices are 2.052, 1.957, 2.038, 1.994, and those cells' mean density is 6.415 g/cm³."]}, "run_times": ["melt and quench on the learned potential PET-MAD-S 1.6 (with VASP's single points, to correct its pressure), 6 runs (98 to 102 atoms): 7,215 to 7,992 s each on 4 vCPUs (AMD EPYC).", "r²SCAN+rVV10 relaxation in VASP, 6 runs (98 to 102 atoms): 870 to 3,631 s each on 16 vCPUs (AMD EPYC).", "r²SCAN response to a field in VASP, 4 runs (98 to 102 atoms): 1,908 to 2,592 s each on 16 vCPUs (AMD EPYC).", "r²SCAN response to a field in VASP (again, by damped steps, as the Born charges had missed their sum rule) (102 atoms): 2,364 s on 16 vCPUs (AMD EPYC).", "r²SCAN+rVV10 force constants in VASP, 4 runs (98 to 102 atoms): 635 to 1,061 s each on 16 vCPUs (AMD EPYC, Intel Xeon).", "r²SCAN+rVV10 elastic constants in VASP, with no result: 955 s on 16 vCPUs (Intel Xeon).", "HSE06 levels in VASP, 4 runs (98 to 102 atoms): 212 to 256 s each on 16 vCPUs (AMD EPYC, Intel Xeon).", "r²SCAN optical spectrum in VASP, 4 runs (98 to 102 atoms): 426 to 826 s each on 16 vCPUs (AMD EPYC, Intel Xeon).", "r²SCAN+rVV10 elastic constants in VASP, 5 runs (98 to 102 atoms): 1,066 to 1,415 s each on 16 vCPUs (AMD EPYC)."]}